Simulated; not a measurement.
{"series": "Selective deposition: a molecule's loss from a layer of AcOH [acetic acid] on each surface, by heat", "what_changes": "the surface", "about": "These values are gathered from the members' own records, and the series may have further members that aren't given here. A pair of members is compared in the methods that have both. The methods disagree on it if two put it in opposite orders, each by more than any stated margin, and it's otherwise too close to tell if one is within that margin. Signs are counted likewise. A percentage is null where the mean size is within the margin. Agreement between methods doesn't show that they're right.", "quantities": [{"quantity": "the energy of the fastest reaction's top, from the reactants, in eV", "methods_and_checks": ["Each member is the first loss from one small, full layer, of a molecule from its better-held half (or of the nearest pairs, for a disulfide). A molecule's going back as it came is left out of the losses by heat. Which sorts were searched depends on what lies near those molecules, such as a proton of the face's, so a difference between members may be their packings' doing. A lower path, or another reaction altogether, may exist. Plane-wave PAW DFT on slabs in the DFT code. Learned potentials proposed the structures, r²SCAN+rVV10 converged them, and any other method is a single point on those. Energies have no zero-point terms. The fastest of the searched reactions is taken for each member, by transition-state theory at 250 °C and 10 Pa, so its sort can change along the series. No rate can exceed the gas's collisions with a site. A star marks what is bound to the surface, and an amorphous face is one small patch, whose sites may not be typical. A product can fall back until its by-product leaves, or until a further step uses it up, which is assumed to take a second. An H atom that splits off an arriving molecule on a metal is assumed not to return. This method's transition states missed our check against measurements: r²SCAN+rVV10 put 18 of 19, mostly of small molecules on silicon and metals, lower against the gas than experiments do, and was off by 0.38 eV on average (76% of their mean size, or 3.7 decades in a rate at 250 °C), and rev-vdW-DF2 by 0.30 eV (59%). A second check judged r²SCAN+rVV10's mean errors by pass marks that we fixed beforehand. Its measurements are mostly of small molecules, and its desorptions mostly of weakly bound ones, near 200 K. The 55 free-energy barriers to desorption from metals were 22% off, mostly too high, which passes, but is no better than guessing one value for all (rev-vdW-DF2 was 30% off, mostly too low, and misses). Without Au and Ag r²SCAN+rVV10's error is 32%, which would miss. The 31 on bare oxides and graphite were 18% off, which passes (rev-vdW-DF2 was 29% off, and misses). The 20 prefactors of desorption were 1.5 decades off, mostly too high, which only just passes, but is no better than guessing one value for all. The 16 free-energy barriers to a first reaction on metals were 26% off, mostly too low, which misses (rev-vdW-DF2 was 26% off, mostly too low, and misses). The 14 free-energy barriers to a layer's decomposition on metals were 51% off, mostly too high, which misses, and is no better than guessing one value for all (rev-vdW-DF2 was 50% off, and misses). The worst was four times too high, in a perfect layer that left its fragments no free site, and 3 more layers gave no value. The 10 chances that a precursor reacts at a collision were 4.2 decades off, too high in 8, which misses, and is no better than guessing one value for all (rev-vdW-DF2 was 4.0 decades off, too high in 8, and misses). About half of those references are our estimates from the dose that saturates a face, whereas the calculation is for its best site. The 12 chances that H₂ or CH₄ reacts at a collision with a metal were 1.6 decades off, too high in 12, which passes (rev-vdW-DF2 was 1.0 decades off, too high in 10, and passes). The 43 full layers' densities were 27% off, which misses. On metals the outcome was right for 42 of 43 molecules that react on heating, and 18 of 27 that leave whole, which misses. Another 5 of its slowest cases hadn't ended. No rate was checked for a precursor of Mo, Ru or Hf, on a native oxide, or for any precursor on a layer. These are calculated steps on ideal slabs, and no forecast of whether or where a film grows, even where the methods agree. A rule that we built on such steps called 22 of 50 published cases of selective deposition rightly (44%), where always saying “no selectivity” gets 25."], "members": [{"member": "a disordered RuO₂ layer on Ru(0001), with 3.8 OH per nm² (a model of ruthenium's native oxide)", "note": "C₂H₃O₂* → CH₃* + CO₂. A stretch of its way has no located saddle, and a higher one may lie there. Another reaction is quicker, but mostly turns back (C₂H₃O₂* → C₂H₃O* + O*). The layer is crowded, in that its weakest molecule gains 0.8 eV less than a lone one in r²SCAN+rVV10. Any one molecule's loss can relieve that, so a fast loss may only thin the layer. In C₂H₃O₂* → C₂H₃O* + O* nothing was followed to the gas. Its products lie where the path ended, which may be far above their lowest places. So the molecule may decompose nearly as fast as it crosses that top. An acid's layer on a metal may also decompose by C–H scission, which wasn't searched, and so may go far sooner than this.", "r²SCAN+rVV10": 2.25, "rev-vdW-DF2": 1.94, "optB88-vdW": 1.91}, {"member": "amorphous SiO₂ with 4.1 OH per nm²", "note": "C₂H₃O₂* + H* → AcOH. In r²SCAN+rVV10 its products lie 0.54 eV above that top, which can matter more to its rate. The step C₂H₃O₂* + H* → AcOH uses up a cell's 1 remaining acidic H, so by itself it can take at most 1 of its 5 molecules, and only thins the layer. The layer is crowded, in that its weakest molecule gains 0.3 eV less than a lone one in r²SCAN+rVV10. Any one molecule's loss can relieve that, so a fast loss may only thin the layer.", "r²SCAN+rVV10": 1.04, "rev-vdW-DF2": 0.92, "optB88-vdW": 0.96, "HSE06-D3(BJ)": 1.13, "ωB97M-V": 1.04}, {"member": "amorphous Si₃N₄ with 4.3 NH₂ and 4.3 NH per nm²", "note": "C₂H₃O₂* + H* → AcOH. One of its bonds parts where no saddle was located, so its saddle is that of another stage. Its saddle is very loose, or another motion's. In r²SCAN+rVV10 its products lie 2.00 eV above that top, which can matter more to its rate. The layer is crowded, in that its weakest molecule gains 0.3 eV less than a lone one in r²SCAN+rVV10. Any one molecule's loss can relieve that, so a fast loss may only thin the layer.", "r²SCAN+rVV10": 2.13, "rev-vdW-DF2": 2.08, "optB88-vdW": 2.16, "HSE06-D3(BJ)": 2.16, "ωB97M-V": 2.2}, {"member": "amorphous Ta₂O₅ with 4.7 OH per nm²", "note": "AcOH* → AcOH. Its top has no imaginary vibration among the atoms that were moved, so it's very flat, or needs more of the face to move. Its saddle is very loose, or another motion's. In r²SCAN+rVV10 its products lie 0.26 eV above that top, which can matter more to its rate. The step AcOH* → AcOH uses up a cell's 1 remaining acidic H, so by itself it can take at most 1 of its 5 molecules, and only thins the layer. The layer is crowded, in that its weakest molecule gains up to 0.5 eV less than a lone one in r²SCAN+rVV10. Any one molecule's loss can relieve that, so a fast loss may only thin the layer.", "r²SCAN+rVV10": 0.82, "rev-vdW-DF2": 0.75, "optB88-vdW": 0.72, "HSE06-D3(BJ)": 0.77, "ωB97M-V": 0.75}, {"member": "amorphous WO₃ with 4.1 OH per nm² (a model of tungsten's native oxide)", "note": "C₂H₃O₂* + H* → AcOH. One of its bonds parts where no saddle was located, so its saddle is that of another stage. In r²SCAN+rVV10 its products lie 0.68 eV above that top, which can matter more to its rate. D3's coefficients for W switch near these structures, by a step of about 0.13 eV for each such atom, so HSE06-D3(BJ)'s values are less sure. The step C₂H₃O₂* + H* → AcOH uses up a cell's 1 remaining acidic H, so by itself it can take at most 1 of its 5 molecules, and only thins the layer. The layer is crowded, in that its weakest molecule gains 0.4 eV less than a lone one in r²SCAN+rVV10. Any one molecule's loss can relieve that, so a fast loss may only thin the layer.", "r²SCAN+rVV10": 0.8, "rev-vdW-DF2": 0.76, "optB88-vdW": 0.77, "HSE06-D3(BJ)": 0.86, "ωB97M-V": 0.83}, {"member": "bare C54-TiSi₂(001)", "note": "C₂H₃O₂* → C₂H₃O* + O*. The path rises to its products with no saddle. In C₂H₃O₂* → C₂H₃O* + O* nothing was followed to the gas. Its products lie where the path ended, which may be far above their lowest places. So the molecule may decompose nearly as fast as it crosses that top. An acid's layer on a metal may also decompose by C–H scission, which wasn't searched, and so may go far sooner than this."}, {"member": "bare Co(0001)", "note": "C₂H₃O₂* → C₂H₃O* + O*. Its cell is the wider one. This scission counts as the fastest, as its top is crossed far more often than any other loss is completed. In C₂H₃O₂* → C₂H₃O* + O* nothing was followed to the gas. Its products lie where the path ended, which may be far above their lowest places. So the molecule may decompose nearly as fast as it crosses that top. An acid's layer on a metal may also decompose by C–H scission, which wasn't searched, and so may go far sooner than this.", "r²SCAN+rVV10": 1.26, "rev-vdW-DF2": 1.05, "optB88-vdW": 1.11}, {"member": "bare Cu(111)", "note": "C₂H₃O₂* → C₂H₃O* + O*. Its cell is the wider one. This scission counts as the fastest, as its top is crossed far more often than any other loss is completed. In C₂H₃O₂* → C₂H₃O* + O* nothing was followed to the gas. Its products lie where the path ended, which may be far above their lowest places. So the molecule may decompose nearly as fast as it crosses that top. An acid's layer on a metal may also decompose by C–H scission, which wasn't searched, and so may go far sooner than this. At the top of C₂H₃O₂* → CH₃* + CO₂ one of the face's Cu atoms is pulled 3.0 Å out of it. The top's energy includes that, so it isn't the reaction's on a flat face.", "r²SCAN+rVV10": 2.34, "rev-vdW-DF2": 2.34, "optB88-vdW": 2.38}, {"member": "bare Pt(111)", "note": "C₂H₃O₂* → CH₃* + CO₂. A stretch of its way has no located saddle, and a higher one may lie there. Its cell is the wider one. In C₂H₃O₂* → C₂H₂O + HO* nothing was followed to the gas. Its products lie where the path ended, which may be far above their lowest places. So the molecule may decompose nearly as fast as it crosses that top. An acid's layer on a metal may also decompose by C–H scission, which wasn't searched, and so may go far sooner than this.", "r²SCAN+rVV10": 2.53, "rev-vdW-DF2": 2.45, "optB88-vdW": 2.51}, {"member": "bare Ru(0001)", "note": "C₂H₃O₂* → C₂H₃O* + O*. Its cell is the wider one. This scission counts as the fastest, as its top is crossed far more often than any other loss is completed. In C₂H₃O₂* → C₂H₃O* + O* nothing was followed to the gas. Its products lie where the path ended, which may be far above their lowest places. So the molecule may decompose nearly as fast as it crosses that top. An acid's layer on a metal may also decompose by C–H scission, which wasn't searched, and so may go far sooner than this.", "r²SCAN+rVV10": 2.78, "rev-vdW-DF2": 2.71, "optB88-vdW": 2.79}, {"member": "bare TiN(100)", "note": "C₂H₃O₂* → C₂H₃O* + O*. Its cell is the wider one. This scission counts as the fastest, as its top is crossed far more often than any other loss is completed. In C₂H₃O₂* → C₂H₃O* + O* nothing was followed to the gas. Its products lie where the path ended, which may be far above their lowest places. So the molecule may decompose nearly as fast as it crosses that top. An acid's layer on a metal may also decompose by C–H scission, which wasn't searched, and so may go far sooner than this.", "r²SCAN+rVV10": 2.25, "rev-vdW-DF2": 2.33, "optB88-vdW": 2.22}, {"member": "bare W(110)", "note": "C₂H₃O₂* → C₂H₃O* + O*. Its cell is the wider one. This scission counts as the fastest, as its top is crossed far more often than any other loss is completed. The layer is crowded, in that its weakest molecule gains 1.5 eV less than a lone one in r²SCAN+rVV10. Any one molecule's loss can relieve that, so a fast loss may only thin the layer. In C₂H₃O₂* → C₂H₃O* + O* nothing was followed to the gas. Its products lie where the path ended, which may be far above their lowest places. So the molecule may decompose nearly as fast as it crosses that top. An acid's layer on a metal may also decompose by C–H scission, which wasn't searched, and so may go far sooner than this.", "r²SCAN+rVV10": 2.2, "rev-vdW-DF2": 2.13, "optB88-vdW": 2.17}, {"member": "bare cubic TaN(100), distorted", "note": "C₂H₃O₂* → C₂H₃O* + O*. This scission counts as the fastest, as its top is crossed far more often than any other loss is completed. In C₂H₃O₂* → C₂H₃O* + O* nothing was followed to the gas. Its products lie where the path ended, which may be far above their lowest places. So the molecule may decompose nearly as fast as it crosses that top. An acid's layer on a metal may also decompose by C–H scission, which wasn't searched, and so may go far sooner than this. Our TaN(100) has only three planes, which may be too few. ", "r²SCAN+rVV10": 2.24, "rev-vdW-DF2": 2.14, "optB88-vdW": 2.02}]}, {"quantity": "the fastest reaction's effective free-energy barrier G at 250 °C, in eV, such that its rate for a site is (kT/h) exp(−G/kT)", "methods_and_checks": ["Each member is the first loss from one small, full layer, of a molecule from its better-held half (or of the nearest pairs, for a disulfide). A molecule's going back as it came is left out of the losses by heat. Which sorts were searched depends on what lies near those molecules, such as a proton of the face's, so a difference between members may be their packings' doing. A lower path, or another reaction altogether, may exist. Plane-wave PAW DFT on slabs in the DFT code. Learned potentials proposed the structures, r²SCAN+rVV10 converged them, and any other method is a single point on those. Energies have no zero-point terms. The fastest of the searched reactions is taken for each member, by transition-state theory at 250 °C and 10 Pa, so its sort can change along the series. No rate can exceed the gas's collisions with a site. A star marks what is bound to the surface, and an amorphous face is one small patch, whose sites may not be typical. A product can fall back until its by-product leaves, or until a further step uses it up, which is assumed to take a second. An H atom that splits off an arriving molecule on a metal is assumed not to return. This method's transition states missed our check against measurements: r²SCAN+rVV10 put 18 of 19, mostly of small molecules on silicon and metals, lower against the gas than experiments do, and was off by 0.38 eV on average (76% of their mean size, or 3.7 decades in a rate at 250 °C), and rev-vdW-DF2 by 0.30 eV (59%). A second check judged r²SCAN+rVV10's mean errors by pass marks that we fixed beforehand. Its measurements are mostly of small molecules, and its desorptions mostly of weakly bound ones, near 200 K. The 55 free-energy barriers to desorption from metals were 22% off, mostly too high, which passes, but is no better than guessing one value for all (rev-vdW-DF2 was 30% off, mostly too low, and misses). Without Au and Ag r²SCAN+rVV10's error is 32%, which would miss. The 31 on bare oxides and graphite were 18% off, which passes (rev-vdW-DF2 was 29% off, and misses). The 20 prefactors of desorption were 1.5 decades off, mostly too high, which only just passes, but is no better than guessing one value for all. The 16 free-energy barriers to a first reaction on metals were 26% off, mostly too low, which misses (rev-vdW-DF2 was 26% off, mostly too low, and misses). The 14 free-energy barriers to a layer's decomposition on metals were 51% off, mostly too high, which misses, and is no better than guessing one value for all (rev-vdW-DF2 was 50% off, and misses). The worst was four times too high, in a perfect layer that left its fragments no free site, and 3 more layers gave no value. The 10 chances that a precursor reacts at a collision were 4.2 decades off, too high in 8, which misses, and is no better than guessing one value for all (rev-vdW-DF2 was 4.0 decades off, too high in 8, and misses). About half of those references are our estimates from the dose that saturates a face, whereas the calculation is for its best site. The 12 chances that H₂ or CH₄ reacts at a collision with a metal were 1.6 decades off, too high in 12, which passes (rev-vdW-DF2 was 1.0 decades off, too high in 10, and passes). The 43 full layers' densities were 27% off, which misses. On metals the outcome was right for 42 of 43 molecules that react on heating, and 18 of 27 that leave whole, which misses. Another 5 of its slowest cases hadn't ended. No rate was checked for a precursor of Mo, Ru or Hf, on a native oxide, or for any precursor on a layer. These are calculated steps on ideal slabs, and no forecast of whether or where a film grows, even where the methods agree. A rule that we built on such steps called 22 of 50 published cases of selective deposition rightly (44%), where always saying “no selectivity” gets 25."], "members": [{"member": "a disordered RuO₂ layer on Ru(0001), with 3.8 OH per nm² (a model of ruthenium's native oxide)", "note": "C₂H₃O₂* → CH₃* + CO₂. A stretch of its way has no located saddle, and a higher one may lie there. Another reaction is quicker, but mostly turns back (C₂H₃O₂* → C₂H₃O* + O*). In r²SCAN+rVV10 that rate is 10^-7.7 s⁻¹. The layer is crowded, in that its weakest molecule gains 0.8 eV less than a lone one in r²SCAN+rVV10. Any one molecule's loss can relieve that, so a fast loss may only thin the layer. In C₂H₃O₂* → C₂H₃O* + O* nothing was followed to the gas. Its products lie where the path ended, which may be far above their lowest places. So the molecule may decompose nearly as fast as it crosses that top. An acid's layer on a metal may also decompose by C–H scission, which wasn't searched, and so may go far sooner than this.", "r²SCAN+rVV10": 2.15, "rev-vdW-DF2": 1.85, "optB88-vdW": 1.82}, {"member": "amorphous SiO₂ with 4.1 OH per nm²", "note": "C₂H₃O₂* + H* → AcOH. In r²SCAN+rVV10 its products lie 0.54 eV above that top, which can matter more to its rate. In r²SCAN+rVV10 that rate is 10^3.3 s⁻¹. The step C₂H₃O₂* + H* → AcOH uses up a cell's 1 remaining acidic H, so by itself it can take at most 1 of its 5 molecules, and only thins the layer. The layer is crowded, in that its weakest molecule gains 0.3 eV less than a lone one in r²SCAN+rVV10. Any one molecule's loss can relieve that, so a fast loss may only thin the layer.", "r²SCAN+rVV10": 1.01, "rev-vdW-DF2": 0.85, "optB88-vdW": 0.95, "HSE06-D3(BJ)": 1.07, "ωB97M-V": 1.01}, {"member": "amorphous Si₃N₄ with 4.3 NH₂ and 4.3 NH per nm²", "note": "C₂H₃O₂* + H* → AcOH. One of its bonds parts where no saddle was located, so its saddle is that of another stage. Its saddle is very loose, or another motion's. In r²SCAN+rVV10 its products lie 2.00 eV above that top, which can matter more to its rate. In r²SCAN+rVV10 that rate is 10^-20.9 s⁻¹. The layer is crowded, in that its weakest molecule gains 0.3 eV less than a lone one in r²SCAN+rVV10. Any one molecule's loss can relieve that, so a fast loss may only thin the layer.", "r²SCAN+rVV10": 3.52, "rev-vdW-DF2": 3.23, "optB88-vdW": 3.44, "HSE06-D3(BJ)": 3.55, "ωB97M-V": 3.63}, {"member": "amorphous Ta₂O₅ with 4.7 OH per nm²", "note": "AcOH* → AcOH. Its top has no imaginary vibration among the atoms that were moved, so it's very flat, or needs more of the face to move. Its saddle is very loose, or another motion's. In r²SCAN+rVV10 its products lie 0.26 eV above that top, which can matter more to its rate. In r²SCAN+rVV10 that rate is 10^4.6 s⁻¹. The step AcOH* → AcOH uses up a cell's 1 remaining acidic H, so by itself it can take at most 1 of its 5 molecules, and only thins the layer. The layer is crowded, in that its weakest molecule gains up to 0.5 eV less than a lone one in r²SCAN+rVV10. Any one molecule's loss can relieve that, so a fast loss may only thin the layer.", "r²SCAN+rVV10": 0.87, "rev-vdW-DF2": 0.8, "optB88-vdW": 0.78, "HSE06-D3(BJ)": 0.82, "ωB97M-V": 0.8}, {"member": "amorphous WO₃ with 4.1 OH per nm² (a model of tungsten's native oxide)", "note": "C₂H₃O₂* + H* → AcOH. One of its bonds parts where no saddle was located, so its saddle is that of another stage. In r²SCAN+rVV10 its products lie 0.68 eV above that top, which can matter more to its rate. In r²SCAN+rVV10 that rate is 10^3.9 s⁻¹. D3's coefficients for W switch near these structures, by a step of about 0.13 eV for each such atom, so HSE06-D3(BJ)'s values are less sure. The step C₂H₃O₂* + H* → AcOH uses up a cell's 1 remaining acidic H, so by itself it can take at most 1 of its 5 molecules, and only thins the layer. The layer is crowded, in that its weakest molecule gains 0.4 eV less than a lone one in r²SCAN+rVV10. Any one molecule's loss can relieve that, so a fast loss may only thin the layer.", "r²SCAN+rVV10": 0.95, "rev-vdW-DF2": 0.8, "optB88-vdW": 0.91, "HSE06-D3(BJ)": 0.88, "ωB97M-V": 0.98}, {"member": "bare C54-TiSi₂(001)", "note": "C₂H₃O₂* → C₂H₃O* + O*. The path rises to its products with no saddle. No value is given, since a reaction is crossed far faster than any lasts, so that the rate would rest on what happens next. In C₂H₃O₂* → C₂H₃O* + O* nothing was followed to the gas. Its products lie where the path ended, which may be far above their lowest places. So the molecule may decompose nearly as fast as it crosses that top. An acid's layer on a metal may also decompose by C–H scission, which wasn't searched, and so may go far sooner than this."}, {"member": "bare Co(0001)", "note": "C₂H₃O₂* → C₂H₃O* + O*. No value is given, since a reaction is crossed far faster than any lasts, so that the rate would rest on what happens next. Its cell is the wider one. This scission counts as the fastest, as its top is crossed far more often than any other loss is completed. In C₂H₃O₂* → C₂H₃O* + O* nothing was followed to the gas. Its products lie where the path ended, which may be far above their lowest places. So the molecule may decompose nearly as fast as it crosses that top. An acid's layer on a metal may also decompose by C–H scission, which wasn't searched, and so may go far sooner than this."}, {"member": "bare Cu(111)", "note": "C₂H₃O₂* → C₂H₃O* + O*. No value is given, since a reaction is crossed far faster than any lasts, so that the rate would rest on what happens next. Its cell is the wider one. This scission counts as the fastest, as its top is crossed far more often than any other loss is completed. In C₂H₃O₂* → C₂H₃O* + O* nothing was followed to the gas. Its products lie where the path ended, which may be far above their lowest places. So the molecule may decompose nearly as fast as it crosses that top. An acid's layer on a metal may also decompose by C–H scission, which wasn't searched, and so may go far sooner than this. At the top of C₂H₃O₂* → CH₃* + CO₂ one of the face's Cu atoms is pulled 3.0 Å out of it. The top's energy includes that, so it isn't the reaction's on a flat face."}, {"member": "bare Pt(111)", "note": "C₂H₃O₂* → CH₃* + CO₂. A stretch of its way has no located saddle, and a higher one may lie there. In r²SCAN+rVV10 that rate is 10^-10.2 s⁻¹. Its cell is the wider one. In C₂H₃O₂* → C₂H₂O + HO* nothing was followed to the gas. Its products lie where the path ended, which may be far above their lowest places. So the molecule may decompose nearly as fast as it crosses that top. An acid's layer on a metal may also decompose by C–H scission, which wasn't searched, and so may go far sooner than this.", "r²SCAN+rVV10": 2.41, "rev-vdW-DF2": 2.33, "optB88-vdW": 2.39}, {"member": "bare Ru(0001)", "note": "C₂H₃O₂* → C₂H₃O* + O*. No value is given, since a reaction is crossed far faster than any lasts, so that the rate would rest on what happens next. Its cell is the wider one. This scission counts as the fastest, as its top is crossed far more often than any other loss is completed. In C₂H₃O₂* → C₂H₃O* + O* nothing was followed to the gas. Its products lie where the path ended, which may be far above their lowest places. So the molecule may decompose nearly as fast as it crosses that top. An acid's layer on a metal may also decompose by C–H scission, which wasn't searched, and so may go far sooner than this."}, {"member": "bare TiN(100)", "note": "C₂H₃O₂* → C₂H₃O* + O*. No value is given, since a reaction is crossed far faster than any lasts, so that the rate would rest on what happens next. Its cell is the wider one. This scission counts as the fastest, as its top is crossed far more often than any other loss is completed. In C₂H₃O₂* → C₂H₃O* + O* nothing was followed to the gas. Its products lie where the path ended, which may be far above their lowest places. So the molecule may decompose nearly as fast as it crosses that top. An acid's layer on a metal may also decompose by C–H scission, which wasn't searched, and so may go far sooner than this."}, {"member": "bare W(110)", "note": "C₂H₃O₂* → C₂H₃O* + O*. No value is given, since a reaction is crossed far faster than any lasts, so that the rate would rest on what happens next. Its cell is the wider one. This scission counts as the fastest, as its top is crossed far more often than any other loss is completed. The layer is crowded, in that its weakest molecule gains 1.5 eV less than a lone one in r²SCAN+rVV10. Any one molecule's loss can relieve that, so a fast loss may only thin the layer. In C₂H₃O₂* → C₂H₃O* + O* nothing was followed to the gas. Its products lie where the path ended, which may be far above their lowest places. So the molecule may decompose nearly as fast as it crosses that top. An acid's layer on a metal may also decompose by C–H scission, which wasn't searched, and so may go far sooner than this."}, {"member": "bare cubic TaN(100), distorted", "note": "C₂H₃O₂* → C₂H₃O* + O*. No value is given, since a reaction is crossed far faster than any lasts, so that the rate would rest on what happens next. This scission counts as the fastest, as its top is crossed far more often than any other loss is completed. In C₂H₃O₂* → C₂H₃O* + O* nothing was followed to the gas. Its products lie where the path ended, which may be far above their lowest places. So the molecule may decompose nearly as fast as it crosses that top. An acid's layer on a metal may also decompose by C–H scission, which wasn't searched, and so may go far sooner than this. Our TaN(100) has only three planes, which may be too few. "}]}]}